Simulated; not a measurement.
{"formula": "Ba3LaTi4O12", "space_group": "P4/mmm", "property": "a calculation that gave no result", "of": {"calculation": "magnetocrystalline anisotropy", "settings": {"functional": "r2SCAN", "self-consistent": false}}, "method": {"name": "magnetocrystalline anisotropy, for the crystal as relaxed in r²SCAN+U (U = 1.4 eV on Ti)", "program": "dft"}, "notes": ["The remaining notes are on the crystal's structure and ground state.", "r²SCAN+U can choose the wrong magnetic order, or give one to a crystal that really has none."], "caution": "The crystal's structure or ground state is in some doubt; see the notes after the results.", "structure": {"cell": {"a": 5.64, "c": 7.946}, "sites": [["Ba", "1a", 0, 0, 0], ["Ba", "1b", 0, 0, 0.5], ["Ba", "1c", 0.5, 0.5, 0], ["La", "1d", 0.5, 0.5, 0.5], ["Ti", "4i", 0, 0.5, 0.2516], ["O", "2e", 0, 0.5, 0.5], ["O", "2f", 0, 0.5, 0], ["O", "8r", 0.2555, 0.2555, 0.259]], "relaxed_in": "r²SCAN+U (U = 1.4 eV on Ti)", "starting_structure": "a guess, made by putting other elements into another crystal's structure, and relaxing or resizing it with learned potentials"}, "ground_state": {"method": "r²SCAN+U", "program": "dft", "energy_above_hull_meV_per_atom": 2, "magnetic_order": "ferromagnetic"}, "notes_on_the_results": {"notes": ["The anisotropy is not settled, since in r²SCAN the moments shrink to 0.07 μB or less, from 0.20 in the ground state.", "The remaining notes are on the crystal's structure and ground state.", "The ground state's Fermi level lies about 0.5 eV above a gap of about 2.4 eV, with 1 electron between them for every 20 atoms.", "The crystal comes out as a metal with its U, which suits insulators: a U favours moments, and an order of charges or orbitals that would open a gap can be missed."]}, "run_times": {"this_calculation": ["r²SCAN single point with force-theorem magnetic anisotropy, 2 runs (20 atoms, 245 k-points, spin-polarised): 62 to 66 s each on 16 vCPUs (AMD EPYC)."]}}